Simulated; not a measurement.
{"formula": "SbSCl9", "space_group": "C2/m", "property": "effective masses", "method": {"name": "r²SCAN+rVV10 without spin–orbit coupling or phonons, as the bare bands' conductivity masses, averaged over each edge's carriers at 300 K", "program": "The DFT code and BoltzTraP2 26.3.1"}, "notes": ["A carrier's mass is the harmonic mean over directions.", "The distance to the next band is the least at one k-point, among the states within 0.1 eV of the edge.", "The remaining notes are on the crystal's structure and ground state.", "In a crystal of molecules, the gap in r²SCAN+rVV10 was typically 35 to 45% narrower than by G₀W₀ in our tests."], "caution": "Some of these results are doubtful; see the notes after them.", "values": {"electron_mass_mₑ": 0.8, "electron_masses_by_direction_mₑ": {"along b": 0.61, "at 2° from c": 0.8, "at 2° from the normal to the bc plane": 1.2}, "electron_density_of_states_mass_mₑ": 0.8, "effective_density_of_conduction_states_at_300_K_per_cm3": 1.8e+19, "conduction_bottom_at": "Γ", "distance_to_the_next_conduction_band_eV": 0.37, "hole_mass_mₑ": 4.5, "hole_masses_by_direction_mₑ": {"along b": 1.8, "at 11° from a": 13, "at 11° from the normal to the ab plane": 33}, "hole_density_of_states_mass_mₑ": 5.4, "effective_density_of_valence_states_at_300_K_per_cm3": 3.1e+20, "valence_top_at": "Γ", "distance_to_the_next_valence_band_eV": 0.0}, "structure": {"cell": {"a": 12.341, "b": 7.74, "c": 13.788, "beta": 108.19}, "sites": [["Sb", "2a", 0, 0, 0], ["Sb", "2d", 0, 0.5, 0.5], ["S", "4i", 0.1513, 0, 0.7173], ["Cl", "4g", 0, 0.3042, 0], ["Cl", "4i", 0.0358, 0, 0.1821], ["Cl", "4i", 0.2031, 0, 0.0314], ["Cl", "4i", 0.2123, 0, 0.5989], ["Cl", "4i", 0.3005, 0, 0.409], ["Cl", "8j", 0.0318, 0.281, 0.3889], ["Cl", "8j", 0.2303, 0.1997, 0.8019]], "relaxed_in": "r²SCAN+rVV10", "starting_structure": "a calculated one from the Materials Project"}, "ground_state": {"method": "r²SCAN+rVV10", "program": "dft", "energy_above_hull_meV_per_atom": 0, "magnetic_order": "none"}, "notes_on_the_results": {"on_the_method": {"known_error": "We have no test on crystals of molecules or on bands as narrow as its holes', whose masses depend strongly on the functional, and whose real carriers often hop as small polarons."}}, "run_times": {"this_property": ["r²SCAN+rVV10 single point with band energies, 5 runs (22 atoms, 18 k-points): from 9 s (bands at 31 k-points) to 61 s (bands at 320 k-points) on 16 vCPUs, summing to 2.5 min.", "BoltzTraP2, band interpolation and Boltzmann transport (22 atoms, 9 bands, 370 irreducible k-points): 5 s on 4 vCPUs (Intel Xeon).", "Together these used 40 vCPU-minutes."]}}